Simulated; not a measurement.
{"formula": "Sr2TiSnO6", "space_group": "Fm-3m", "property": "Mössbauer parameters", "of": {"nucleus": "119Sn"}, "method": {"name": "r²SCAN", "program": "dft", "known_error": "In our tests its isomer shifts missed 27 measured ones by 0.12 mm/s on average, and its splittings were typically a quarter off, and too large for tin(II)."}, "notes": ["The parameters are for atoms at rest. Velocities are for the γ ray of 23.87 keV.", "The isomer shift is against CaSnO₃ or SnO₂, from the density at the nucleus by a straight line that is fitted to the measured shifts of 27 sites. How well it ranks similar crystals hasn't been tested.", "The values leave out spin–orbit coupling.", "The remaining notes are on the crystal's structure and ground state.", "In a wide-gap oxide of Ti, V, Nb, Ta, Mo or W, the gap in r²SCAN is typically 0 to 15% below the measured edge of absorption, by our tests."], "values": {"sites": {"Sn": {"isomer_shift_mm_per_s": -0.01, "quadrupole_splitting_mm_per_s": 0}}}, "structure": {"cell": {"a": 7.968}, "sites": [["Sr", "8c", 0.25, 0.25, 0.25], ["Ti", "4a", 0, 0, 0], ["Sn", "4b", 0.5, 0.5, 0.5], ["O", "24e", 0.2445, 0, 0]], "relaxed_in": "r²SCAN", "starting_structure": "a calculated one from the Materials Project"}, "ground_state": {"method": "r²SCAN", "program": "dft", "energy_above_hull_meV_per_atom": 16, "magnetic_order": "none"}, "notes_on_the_results": {"notes": ["By Löwdin's projections, Sn's valence shell holds 0.72 s and 1.53 p electrons. These counts move charge from anions to cations, so they compare only between sites with like neighbours, and to about 0.03 electron. In a few test crystals an s electron was worth about +3.6 mm/s of shift, and a p electron −0.4."]}, "run_times": {"this_property": ["r²SCAN single point with electric field gradients (10 atoms, 7×7×7 k-mesh): 4 s on 4 vCPUs (AMD EPYC).", "r²SCAN single point (10 atoms, 7×7×7 k-mesh): 5 s on 4 vCPUs (AMD EPYC).", "Together these used 36 vCPU-seconds."]}}